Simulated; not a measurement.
{"formula": "ZnO", "space_group": "P6_3mc", "property": "point defect", "of": {"defect": "interstitial Mn"}, "method": {"name": "DD-RSH-CAM supercell at one k-point, with the atoms relaxed from where r²SCAN left them after a search in PBEsol, and corrected for its size, with r²SCAN's changes of energy in a larger supercell of 140 atoms", "program": "VASP 6.6.1, with our DFT code for the band gap and the permittivities, and pydefect 0.10.1 for the correction", "known_error": "Only four levels of V to Ni in semiconductors were checked, which were 0.5 eV from measured ones on average and up to 1.2; those tests had no larger supercell and no relaxation in the hybrid. This method failed a later check on impurities of many sorts, though it would have passed without the cases in Ge. It missed 6 of 24 measured levels, and we allowed at most a fifth. With each missed one put at a band edge, it was off by 19% of the gap on average, and a guess of mid-gap by 28%. That leaves out 82 more, which it hadn't settled or hadn't been run for. Of the 17 in hosts other than Ge it missed 3, and was off by 14%, against that guess's 25%."}, "notes": ["Charges from +5 to +1 were calculated, in a supercell of 72 atoms whose images lie 9.7 Å apart. There, at one mean-value k-point, away from Γ, VASP relaxed 32 defect structures with PBEsol, and then, with r²SCAN, the best at each charge that the defect held. A relaxation stops, often at its first step in the second functional, once it is predicted to gain under 4 meV more in the first or 8 meV in the second, and that gain is counted. One that runs out of steps may have up to 50 meV left. The size correction (after Kumagai and Oba) uses a static permittivity of 8.8 to 9.7 by axis.", "Where Mn has a partly filled d or f shell, its levels are less sure, since its starting structures and spins come from semilocal functionals, and a hybrid too can misplace such a shell.", "Only its likeliest places were calculated, so a lower one may have been missed. Only the nearest neighbours are listed, so longer bonds may be left out.", "In our tests on nine oxides of Zn, Cd or main-group metals, DD-RSH-CAM's gap was always wider than the measured one, by 0.7 eV on average. So this gap may be too wide, and levels may lie nearer one edge or both than is given.", "The remaining notes are on the crystal's structure and ground state.", "The gap of an oxide of Zn, Cd, In or tetravalent Sn in r²SCAN is often half the real one."], "caution": "Some of these results are doubtful; see the notes after them.", "structure": {"cell": {"a": 3.235, "c": 5.212}, "sites": [["Zn", "2b", "1/3", "2/3", 0], ["O", "2b", "1/3", "2/3", 0.3795]], "relaxed_in": "r²SCAN", "starting_structure": "a measured one from the Crystallography Open Database"}, "values": {"host_band_gap_eV": 3.92, "stable_charges": null, "transition_levels": [{"charges": "+3/+2", "above_valence_band_eV": 0.73, "below_conduction_band_eV": 3.19}, {"charges": "+2/+1", "above_valence_band_eV": null, "below_conduction_band_eV": null}, {"charges": "+1/0", "above_valence_band_eV": null, "below_conduction_band_eV": null}], "capture_of_a_carrier": {"charge_before": 3, "captures": "electron", "zero_phonon_line_eV": 3.19, "relaxation_energy_eV": 1.73, "mean_phonon_energy_meV": 62, "huang_rhys_factor": 27.7, "classical_barrier_to_nonradiative_capture_eV": 0.31, "emission_peak_if_radiative_eV": 1.46, "emission_width_at_300_K_eV": 0.85}}, "ground_state": {"method": "r²SCAN", "program": "our DFT code", "energy_above_hull_meV_per_atom": 0, "magnetic_order": "none"}, "notes_on_the_results": {"notes": ["VASP then relaxed the perfect cell and seven of the defect's structures in DD-RSH-CAM, on the same lattice. The perfect cell's atoms moved by up to 0.01 Å, which gained 0.01 eV, and the defect's structures were given the same moves beforehand. The valence-band top is the perfect cell's highest level, moved by r²SCAN's step from its k-point to the true top, and the gap of 3.9 eV is DD-RSH-CAM's by our DFT code. DD-RSH-CAM's share of exact exchange falls from 100% at short range to 23% at long range, which is the inverse of the crystal's electronic permittivity, and is half way between at 0.3 Å.", "With r²SCAN, VASP also relaxed the states that are stable or nearly so in a larger supercell, of 140 atoms whose images lie 12.4 Å apart, and corrected them likewise. That changed their energies by −0.33 eV at +4, −0.13 eV at +3 and −0.05 eV at +2. DD-RSH-CAM wasn't run in that cell, and its energies at those charges are given the same changes. A still larger cell might move a level by up to as much again, either way.", "As the Fermi level rises through the gap, the defect's charge seems to go from +3 to +2, then +1, then 0. (+3/+2) lies 0.73 eV above the valence-band top and 3.19 eV below the conduction-band bottom. (+2/+1) isn't settled: at a charge of +1, a further electron may well be held like the one before it, but this method can't show by how much. (+1/0) isn't settled: at a charge of +1, a further electron may well be held like the one before it, but this method can't show by how much. It isn't known whether the defect can turn negative.", "Counting from the valence-band top, the study from r²SCAN's energies, in HSE06's gap of 2.5 eV, has (+4/+3) at 0.17 eV; (+3/+2) at 0.57 eV; (+2/+1) not settled; (+1/0) not settled. That puts (+4/+3) 2.36 eV and (+3/+2) 1.95 eV below HSE06's conduction-band bottom. Not all of that study's levels are settled.", "At a charge of +3, with four unpaired electrons and 96% of the atoms' spin on one Mn, it has 5 O at 1.89 to 2.15 Å, and one Zn atom has moved 1.0 Å away from it. At a charge of +2, with five unpaired electrons and 95% of the atoms' spin on one Mn, it has 5 O at 1.98 to 2.22 Å, and one Zn atom has moved 1.0 Å away from it.", "The defect's own relaxation in DD-RSH-CAM gained 0.45 eV at +5, 0.07 eV at +4, 0.13 eV at +3, 0.04 eV at +2 and 0.44 eV at +1.", "At a charge of +3 the defect can capture an electron from the conduction-band bottom, which frees 3.19 eV. The atoms then move, by 3.5 amu^½ Å in mass-weighted distance, and give 1.73 eV to phonons, so the emission peaks at 1.46 eV. Of that relaxation, 0.17 eV is the correction for the cell's size, mostly for the ions' polarisation beyond it. The motion and its forces are only those within the cell. By the forces that set off that motion, the phonons' mean energy is 62 meV, and so the Huang–Rhys factor is 28. That makes the band 0.77 eV wide at half its height in the cold, and 0.85 eV at 300 K. The two states' parabolas cross 0.31 eV up, which is the classical barrier to capture without light. Any error in DD-RSH-CAM's gap passes into these energies. Stiff modes rule the phonons' mean energy, so the Huang–Rhys factor is a lower bound. This isn't the light of a transition within Mn's own d or f shells, which wasn't calculated. This hybrid's light wasn't checked against measurement.", "These further numbers aren't settled. Another state at a charge of +1 isn't counted, since some of the charge is in a band. If it is counted, then by DD-RSH-CAM's own states, at +5, +4, +3, +2 and +1, (+2/+1) lies 0.04 eV inside the conduction band. The energy of so spread an electron depends on the cell. At its one k-point, the perfect crystal's lowest empty level lies 0.91 eV above the conduction-band bottom, and the electron gains up to 0.43 eV by exchange with itself.", "This defect has no settled list of stable charges in HSE06 or DD-RSH-CAM, so the functionals aren't compared on those, or on whether it has donor or acceptor levels. The one level that can be compared is (+3/+2): r²SCAN, HSE06 and DD-RSH-CAM put it 23%, 7% and 19% of the way up their gaps, and differ by 16% of the gap. Levels that aren't settled in r²SCAN, HSE06 or DD-RSH-CAM are left out of this comparison, and the functionals may differ more on those. These results aren't independent: each hybrid starts from r²SCAN's structures and spins and tries no other charge, and r²SCAN takes HSE06's band edges.", "Across a series of dopants between the atoms in this crystal, r²SCAN and HSE06 agree on the trend of the levels that both give as values. Among 7 dopants, 15 pairs of those levels have the same charges and lie at least 5% of the gap apart in some functional, and both put 15 of these pairs in the same order. That leaves out any level that one of them doesn't settle, on which they may agree less. On whether a dopant can turn positive, negative, both or neither anywhere in the gap, they agree for 7 of the 7 whose stable charges both give. DD-RSH-CAM has too few of those levels to be compared."]}, "run_times": {"this_property": ["Our DFT code, r²SCAN DFPT permittivity and Born charges with their ground state (4 atoms, 600 k-points, further k-points of its own for the field's response): 21 s on 4 vCPUs (Intel Xeon).", "Our DFT code, RPA@r²SCAN dielectric matrix at one q-point with its ground state (4 atoms, 18 k-points, 424 empty bands, 150 eV screening cutoff): 4 s on 4 vCPUs (Intel Xeon).", "Our DFT code, DD-RSH-CAM single point (4 atoms, 405 k-points): 11 s on 16 vCPUs (Intel Xeon).", "Our DFT code, DD-RSH-CAM's screened stand-in single point with band energies (4 atoms, 405 k-points, bands at 1 k-point): 10 s on 16 vCPUs (Intel Xeon).", "Our DFT code, r²SCAN single point (4 atoms, 245 k-points): 4 s on 4 vCPUs (Intel Xeon Platinum 8488C).", "Our DFT code, HSE06 single point with band energies (4 atoms, 405 k-points, bands at 1 k-point): 16 s on 16 vCPUs (AMD EPYC).", "Our DFT code, r²SCAN single point with band energies (4 atoms, 486 k-points, bands at 4 k-points): 6 s on 4 vCPUs (Intel Xeon Platinum 8488C).", "Our DFT code, r²SCAN DFPT Γ-point phonons, permittivity and Born charges with their ground state (4 atoms, 600 k-points, further k-points of its own for the field's response): 44 s on 4 vCPUs (Intel Xeon).", "pydefect, finite-size charge corrections, 51 runs: 2 to 4 s each on 4 vCPUs, summing to 2.2 min.", "Its runs, timed or not, include those on the perfect crystal, and the semilocal search for the defect's structures."]}}